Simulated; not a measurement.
{"material": "amorphous Ta₅₈Ge₃₀Zr₁₂ oxide", "family": "optical oxide films and glasses", "design": {"base": "Ta", "second": "Ge", "second_percent": 30, "third": "Zr", "third_percent": 12, "fourth": null, "fourth_percent": 0}, "nominal_atomic_percent": {"Ge": 9.12, "O": 69.6, "Ta": 17.63, "Zr": 3.65}, "method": "One cell of this glass, which learned potentials quenched from the melt and DFT then relaxed. One cell's values scatter about the glass's. Springs kept the hot anions from pairing. So fast a quench leaves more disorder than a real glass has, and the composition may really crystallise or unmix. VASP then calculated the cells in r²SCAN+rVV10 at one k-point, without spin. A cell counts as relaxed if no force is over 0.15 eV/Å. A learned potential proposes how the ions follow a strain or a field, and directions in which it slides are pinned. That can leave one cell's modulus a fifth too high. The moduli are Voigt's averages, an upper bound. Neighbours are counted within 1.32 times the cation's usual distance to its three nearest anions, and their means are over the cations. The mean bond length averages each kind of bond's median. The formation energy is from the elements' crystals and molecules, whose runs had their own cutoff and k-meshes, with no correction. The electrons' responses are plain r²SCAN's. The spectrum is of independent electrons on a finer mesh, with the empty bands raised by HSE06's shift. Tauc's line is fitted where α is 30,000 to 200,000 per cm, and no gap is given where it ends well below the cells' lowest transitions. The index is at 633 nm, from ε∞ in a finite field, with that spectrum's dispersion.", "check_against_measurements": {"summary": "Against measurements on dense films and bulk glasses of oxides and oxynitrides, this method's mean error, and its root-mean-square error in a change, were: density 1% low and 5% (45 cases); Young's modulus 18% low and 21% (29 cases); index 1% high and 3% (34 cases); dielectric constant κ 3% low and 37% (76 cases); Tauc gap 13% low and 23% (31 cases, and 1 with no value). Over amorphous materials of all sorts, they were 1% high and 2% for 50 bond lengths, and 1% high and 13% for 53 coordination numbers. No formation energy or thermal conductivity was compared.", "properties": {"density": {"bar": "met", "least_change_taken_as_resolved": "12%"}, "Young's modulus": {"bar": "missed, with an error in a change of 21% (23% among films), against a bar of 11% and 64% for predicting no change", "least_change_taken_as_resolved": "26%"}, "refractive index": {"bar": "missed, with an error in a change of 4.1% among films, against a bar of 3.5% and 19% for predicting no change", "least_change_taken_as_resolved": "7%"}, "dielectric constant κ": {"bar": "missed, with an error in a change of 37% (45% among films), against a bar of 15% and 90% for predicting no change", "least_change_taken_as_resolved": "57%"}, "Tauc gap": {"bar": "missed, with an error in a change of 23%, against a bar of 9% and 39% for predicting no change", "least_change_taken_as_resolved": "26%"}, "mean bond length": {"bar": "missed, with an error in a change of 2.7% among films, against a bar of 2% and 22% for predicting no change", "least_change_taken_as_resolved": "4%"}, "mean coordination number": {"bar": "missed, with an error in a change of 13% (15% among films), against a bar of 10% and 69% for predicting no change", "least_change_taken_as_resolved": "17%"}}}, "atoms_in_the_cell": {"Ge": 9, "O": 71, "Ta": 18, "Zr": 4}, "density_g_per_cm3": 6.476, "youngs_modulus_gpa": 80.284, "mean_coordination": 5.452, "mean_bond_length_angstrom": 1.946, "formation_energy_ev_per_atom": -2.718, "static_dielectric_constant": 14.755, "refractive_index": 2.022, "tauc_gap_ev": 4.652, "bulk_modulus_gpa": 70.137, "shear_modulus_gpa": 30.661, "electronic_dielectric_constant": 3.94, "hse06_gap_between_levels_at_gamma_ev": 4.828, "failures": [], "structure_from_the_learned_potential": {"cubic_cell_side_angstrom": 11.279, "positions_angstrom": {"Ge": [[7.085, 8.786, 8.696], [2.004, 10.852, 3.753], [8.45, 1.278, 3.743], [11.16, 1.688, 2.18], [3.626, 6.099, 4.519], [11.14, 3.437, 10.693], [10.467, 10.718, 10.092], [5.48, 10.333, 10.852], [0.035, 6.022, 11.138]], "O": [[10.379, 8.093, 3.924], [5.839, 7.617, 8.731], [6.543, 0.387, 10.065], [6.244, 3.024, 6.143], [8.387, 1.09, 7.853], [10.174, 9.907, 8.563], [1.074, 0.474, 2.532], [3.626, 10.681, 3.02], [7.15, 9.997, 7.527], [0.029, 5.748, 3.84], [7.015, 9.305, 10.465], [4.928, 6.912, 5.319], [5.389, 5.048, 8.856], [5.458, 8.167, 3.084], [4.22, 10.305, 9.516], [9.366, 0.706, 10.355], [2.667, 7.225, 3.503], [11.232, 3.186, 3.092], [4.517, 1.398, 4.4], [3.605, 4.267, 0.176], [8.881, 2.803, 4.507], [8.434, 0.021, 4.928], [2.349, 8.222, 10.392], [3.204, 6.478, 8.19], [4.363, 4.763, 6.546], [6.48, 5.547, 2.19], [10.941, 2.955, 6.303], [2.321, 3.191, 6.231], [4.004, 6.425, 1.488], [11.211, 7.219, 6.116], [8.122, 6.234, 0.006], [1.905, 9.266, 1.629], [0.167, 2.097, 0.467], [7.942, 8.281, 1.805], [10.598, 3.147, 9.089], [0.42, 7.135, 1.129], [8.714, 3.928, 2.216], [3.108, 3.81, 8.787], [1.922, 0.733, 5.115], [1.108, 4.745, 10.62], [2.36, 10.385, 7.915], [9.791, 6.113, 7.987], [1.594, 1.471, 8.253], [9.561, 5.1, 5.669], [4.758, 8.924, 0.38], [1.391, 9.314, 4.385], [8.386, 3.81, 7.996], [1.068, 8.166, 8.067], [6.874, 1.235, 2.976], [4.076, 4.645, 3.643], [10.809, 7.388, 10.1], [7.644, 7.916, 4.752], [10.849, 0.232, 6.512], [6.796, 5.92, 6.886], [8.683, 6.019, 3.565], [5.294, 0.076, 0.988], [9.308, 8.593, 6.581], [10.177, 9.487, 0.165], [0.688, 4.989, 7.774], [4.249, 1.304, 7.305], [3.936, 1.744, 10.13], [2.199, 6.038, 5.598], [9.586, 0.959, 2.431], [8.601, 7.993, 9.093], [0.892, 10.58, 10.466], [4.107, 8.48, 7.15], [8.266, 3.058, 10.78], [4.571, 2.675, 2.019], [6.212, 2.766, 9.034], [10.087, 4.735, 0.184], [6.023, 4.112, 0.233]], "Ta": [[0.946, 8.834, 0.168], [0.892, 7.388, 4.445], [5.042, 1.015, 2.611], [7.901, 4.494, 0.637], [6.615, 4.167, 7.552], [2.833, 8.694, 8.5], [4.982, 6.687, 7.271], [7.063, 7.268, 3.055], [10.462, 7.877, 8.017], [7.792, 1.595, 9.529], [4.557, 3.599, 9.989], [3.294, 0.658, 8.699], [9.819, 4.331, 3.78], [2.457, 4.847, 7.331], [4.689, 4.733, 1.712], [9.354, 7.127, 5.127], [0.873, 1.505, 6.497], [10.185, 4.279, 7.483]], "Zr": [[3.824, 8.439, 1.966], [8.624, 8.151, 11.182], [4.287, 2.674, 5.783], [8.91, 10.752, 6.746]]}}, "structure_relaxed_by_dft": {"cubic_cell_side_angstrom": 11.154, "positions_angstrom": {"Ge": [[7.101, 8.626, 8.647], [1.837, 10.754, 3.785], [8.286, 1.175, 3.568], [11.015, 1.559, 2.109], [3.594, 6.034, 4.115], [10.806, 3.281, 10.429], [10.213, 10.46, 10.133], [5.253, 9.985, 10.786], [0.121, 5.859, 10.803]], "O": [[10.07, 7.8, 3.993], [5.657, 7.688, 8.526], [6.171, 0.387, 10.312], [6.226, 3.141, 6.008], [8.215, 1.129, 7.98], [10.049, 9.848, 8.497], [1.174, 0.448, 2.379], [3.518, 10.477, 3.31], [7.079, 9.941, 7.583], [0.146, 5.603, 3.639], [6.895, 9.172, 10.415], [5.082, 6.612, 4.936], [5.409, 5.082, 8.907], [5.648, 8.666, 3.163], [4.132, 10.183, 9.364], [8.932, 0.363, 10.495], [2.564, 7.267, 3.304], [11.122, 2.975, 3.122], [4.699, 1.297, 4.457], [3.765, 4.693, 0.364], [8.519, 2.868, 3.916], [8.231, 0.189, 4.975], [2.421, 8.233, 10.01], [3.213, 6.623, 7.964], [4.392, 4.795, 6.616], [6.674, 4.971, 2.199], [10.82, 2.98, 6.157], [2.317, 3.283, 6.218], [4.694, 6.337, 2.481], [0.028, 7.115, 6.074], [7.581, 6.108, 10.896], [2.015, 9.152, 1.482], [11.038, 1.965, 0.386], [7.7, 7.704, 1.952], [10.552, 2.922, 8.762], [0.476, 6.957, 0.946], [9.24, 4.558, 1.843], [3.029, 4.053, 8.809], [1.829, 0.877, 5.024], [1.063, 4.386, 10.717], [2.6, 10.51, 7.507], [9.473, 6.247, 7.466], [1.654, 1.566, 8.272], [9.562, 4.932, 5.532], [4.703, 8.391, 0.312], [1.137, 9.255, 4.325], [8.314, 3.939, 7.963], [1.144, 8.472, 7.724], [6.792, 0.868, 2.659], [3.956, 4.278, 3.757], [11.106, 7.183, 9.63], [7.37, 7.838, 4.958], [10.733, 0.302, 6.547], [6.788, 5.957, 6.841], [8.276, 5.875, 3.867], [4.686, 10.68, 1.185], [9.256, 8.663, 6.494], [10.059, 9.055, 0.149], [0.634, 5.115, 7.825], [4.273, 1.621, 7.245], [3.84, 1.908, 10.102], [2.311, 6.023, 5.423], [9.539, 0.668, 2.441], [8.61, 7.874, 9.116], [0.782, 10.472, 10.426], [4.111, 8.451, 6.634], [8.308, 2.877, 10.755], [4.472, 2.438, 2.011], [6.117, 2.765, 8.976], [9.784, 4.845, 10.589], [5.995, 3.697, 0.302]], "Ta": [[1.058, 8.661, 0.039], [0.77, 7.302, 4.348], [4.925, 0.77, 2.685], [7.848, 4.494, 0.565], [6.529, 4.18, 7.529], [2.944, 8.775, 8.165], [4.964, 6.749, 6.972], [6.612, 7.042, 3.383], [10.468, 7.92, 7.877], [7.53, 1.463, 9.659], [4.516, 3.725, 9.969], [3.369, 0.811, 8.583], [9.817, 4.313, 3.636], [2.411, 4.937, 7.255], [4.856, 4.38, 1.858], [9.04, 6.953, 5.356], [0.878, 1.569, 6.518], [10.081, 4.324, 7.356]], "Zr": [[3.956, 8.623, 2.106], [8.292, 7.963, 0.132], [4.282, 2.853, 5.554], [8.78, 10.735, 6.752]]}}, "run_times": ["melt and quench on the learned potential PET-MAD-S 1.6 (with VASP's single points, to correct its pressure), 6 runs (99 to 102 atoms): 4,081 to 6,289 s each on 4 vCPUs (AMD EPYC, Intel Xeon).", "r²SCAN+rVV10 relaxation in VASP, 6 runs (99 to 102 atoms): 993 to 4,193 s each on 16 vCPUs (AMD EPYC, Intel Xeon).", "r²SCAN response to a field in VASP, 4 runs (99 to 102 atoms): 1,382 to 4,210 s each on 16 vCPUs (AMD EPYC, Intel Xeon).", "r²SCAN+rVV10 force constants in VASP, 4 runs (99 to 102 atoms): 1,152 to 1,850 s each on 16 vCPUs (AMD EPYC, Intel Xeon).", "r²SCAN+rVV10 elastic constants in VASP, 6 runs (99 to 102 atoms): 1,575 to 2,737 s each on 16 vCPUs (AMD EPYC, Intel Xeon).", "HSE06 levels in VASP, 4 runs (99 to 102 atoms): 252 to 386 s each on 16 vCPUs (AMD EPYC).", "r²SCAN optical spectrum in VASP, 4 runs (99 to 102 atoms): 554 to 707 s each on 16 vCPUs (AMD EPYC, Intel Xeon)."]}